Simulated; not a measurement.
{"formula": "C6H4Br2", "space_group": "P2_1/c", "property": "refractive index and optical absorption", "method": {"name": "r²SCAN+rVV10 by independent particles, moved to HSE06's gap, without excitons, local fields, phonons or spin–orbit coupling", "program": "dft", "known_error": "In our tests on three crystals of molecules or rare-gas atoms the refractive index was 6 to 9% too high, partly because their relaxed cells are denser than the measured ones."}, "notes": ["Local fields, which are strong in a molecule or a molecular ion, would lower the index most along its bonds, and can halve the birefringence.", "The onsets rest on HSE06's gap, which is too narrow in such crystals, and leave out excitons, which lower a real edge and so take back much of that error, or reverse it. In our two tests, that gap lay 0.3 and 0.4 eV above the measured edge of absorption.", "Coordinates of k are in the reciprocal axes of the conventional cell.", "The remaining notes are on the crystal's structure and ground state.", "In a crystal of molecules, the gap in r²SCAN+rVV10 was typically 35 to 45% narrower than by G₀W₀ in our tests."], "values": {"refractive_index_at_long_wavelengths": 1.85, "electronic_permittivity": 3.43, "refractive_index_at_589_nm": 1.9, "refractive_index_at_589_nm_by_polarisation": {"at 11° from a": 1.69, "along b": 1.94, "at 20° from c": 2.06}, "birefringence_at_long_wavelengths": 0.335, "birefringence_at_589_nm": 0.371, "abbe_number": 24, "onset_of_direct_absorption_at_1_per_μm_eV": 4.93, "onset_above_band_gap_eV": 0.17, "onset_of_direct_absorption_at_10_per_μm_eV": 4.99, "direct_absorption_at_589_nm_per_μm": 0, "efficiency_of_an_ideal_solar_cell_0.5_μm_thick_by_direct_absorption_percent": 0.0}, "structure": {"cell": {"a": 3.932, "b": 5.664, "c": 14.445, "beta": 98.88}, "sites": [["C", "4e", 0.0022, 0.0695, 0.0929], ["C", "4e", 0.1514, 0.6415, 0.5717], ["C", "4e", 0.1512, 0.7131, 0.4798], ["H", "4e", 0.003, 0.1232, 0.1649], ["H", "4e", 0.2689, 0.622, 0.9638], ["Br", "4e", 0.3626, 0.6616, 0.1708]], "relaxed_in": "r²SCAN+rVV10", "starting_structure": "a measured one from the Crystallography Open Database"}, "ground_state": {"method": "r²SCAN+rVV10", "program": "dft", "energy_above_hull_meV_per_atom": 175, "magnetic_order": "none"}, "notes_on_the_results": {"notes": ["Every transition is moved up by 0.81 eV, which makes the least direct gap 4.93 eV, as in HSE06. The band gap in HSE06 is 4.76 eV, and without phonons nothing is absorbed between the two.", "The transition across r²SCAN+rVV10's least direct gap, at a point near k = (0.5, 0.4, 0), is weak: its Kane energy 2|p|²/m is 0.33 eV, as a mean over polarisations. The first transition at that point whose mean Kane energy is 1 eV or more lies 0.34 eV higher. But absorption is strong just above that gap, so the transition across the least direct gap doesn't describe the edge.", "The polarisations' onsets lie close together: their spread, from where one reaches 1 per μm to where all do, is 0.07 eV.", "Up to 12 eV, the mean ε₂, smoothed by 0.1 eV, has 5 peaks, of which the lowest in energy and the most prominent are 5.8 at 5.3 eV, 5.1 at 6.0 eV, 4.3 at 9.4 eV and 4.4 at 10.5 eV."]}, "run_times": {"this_property": ["HSE06 single point with band energies (24 atoms, 20 k-points, bands at 8 k-points): 15 s on 16 vCPUs (AMD EPYC).", "r²SCAN+rVV10 single point with independent-particle optics (24 atoms, 56 k-points, 28-point k-mesh for the optics, 112 bands, k·p interpolation between the k-points): 20 s on 16 vCPUs (AMD EPYC).", "r²SCAN+rVV10 single point with independent-particle optics (24 atoms, 56 k-points, 1 k-point for the optics, 41 empty bands): 13 s on 16 vCPUs (AMD EPYC).", "Together these used 13 vCPU-minutes."]}}